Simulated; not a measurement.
{"subject": "A step of wet etching: the Si–O bond of Si(OSiH₃)₂(OCH₃)–OSiH₃, attacked in water by HF₂⁻, with 3 further water molecules", "context": "The cluster is a free molecule that stands for one site of SiO₂, with no lattice to hold it. The etchant is met in buffered and dilute HF. Clusters and etchants are crossed systematically, so this needn't be a workable etch, and one step's rate isn't a film's etch rate.", "cluster_smiles": "CO[Si:1](O[SiH3])(O[SiH3])[O:2][SiH3]", "etchant_smiles": "[F-:3].F", "numbered_atoms": "1 is the centre, 2 leaves it, and 3 or an atom like it attacks. Protons on N, O, S and halogens are free to move, so the names are of the starting forms.", "total_charge": -1, "method": {"search": "A learned potential (OrbMol-v2), with a correction for the solvent that we fitted to DFT, searched at random for the complexes, intermediates and saddles, with protons passing directly or by way of the other molecules. It kept only paths on which the named etchant breaks the named bond, though a water may bind the centre too, and which leave the cluster's other bonds whole. So an attack by another of the molecules, on another bond or on a capping group may be faster. Most of that search ran on a quicker network that we taught to copy the potential, which then refined the lowest. All structures are closed shells, so no path by way of radicals, or of the solid's own electrons and holes, was searched.", "structures_and_vibrations": "B3LYP-D4 in PySCF, in a C-PCM continuum of water with SMD's radii (but at least 2 Å for metals), then converged the lowest candidates, followed each saddle downhill to both its ends by relaxations in short steps, and gave the vibrations, by differences of its forces. Its basis is def2-SVP on H to F, and def2-TZVP on heavier atoms without the main groups' f functions, with diffuse functions on N, chalcogens and halogens. Every structure, vibration and energy here is from DFT or beyond. ", "energies": "Final energies are single points by PySCF, in the def2-TZVPD basis with density fitting, in SMD's continuum of water at 25 °C, with SMD18's radii for Br and I and at least 2 Å for each metal. Elements past Kr have def2's scalar-relativistic core potentials, and there is no other relativity, no spin–orbit coupling and no counterpoise correction. The second continuum is C-PCM, with 1.2 times the van der Waals radii (1.32 Å for H, and at least 2.4 Å for metals) and no surface tensions. The values in a vacuum are on the same structures. There most ions with two or more negative charges don't bind their last electrons, which only the basis holds in. CCSD(T) is a composite estimate of its basis limit in a vacuum, with ωB97M-V's solvation energy added: Hartree–Fock in quadruple zeta, MP2's correlation extrapolated from triple and quadruple zeta (both by PySCF), and Psi4's DLPNO-CCSD(T) less its local MP2 in triple zeta, with its normal cut-offs, but for a tight one on pairs and looser ones on triples. The bases are jun-cc-pV(n+d)Z for H, B to F and Al to Cl, cc-pwCVnZ for the d block, and aug-cc-pwCVnZ less its highest diffuse shell for the heavier p block, with core potentials from Cu on. The d block's outer cores and the heavier p block's d shells are correlated, and other cores are frozen. On 14 small reactions of ours, the local approximation was 0.014 eV (0.6% of their mean size) from canonical CCSD(T) on average, and at most 0.04 eV (3%), and bound every complex a little too weakly.", "charges_and_bond_orders": "Charges, Wiberg's bond orders (both in intrinsic atomic orbitals) and frontier levels are ωB97M-V's in SMD. Atoms are numbered by their lines in that point's own structure, and angles are in degrees.", "free_energies": "A free energy adds to each method's energy the zero-point and thermal terms of a rigid rotor and harmonic oscillator, with Grimme's free-rotor entropy for soft modes, at 1 mol/L. Each state is the lowest arrangement that was found for it, with no symmetry number or entropy of conformers, so values are for one bond. Changes of conformer and of hydrogen bonds, the moves of protons away from an intermediate's centre or within the reactants' and products' complexes, and a metal's uptake of water are all taken to be fast.", "barriers_and_rates": "The barrier is the largest rise in free energy along the path, from the separate reactants, their complex, or any intermediate that is reached before that rise's top. B3LYP-D4, with estimated thermal terms, judges which minima off the path are so reached. But where such a minimum seemed deep enough to raise the barrier, and its way in lay within about 30 kJ/mol of that top, ωB97M-V at 25 °C settles it for all methods. Every method's barrier is along the path that is lowest by ωB97M-V, which needn't be its own lowest. Rates are Eyring's, with no tunnelling or recrossing. The continuum is that of pure water at 25 °C at every temperature, which is a rough stand-in for a hot or concentrated bath, and its own entropy is counted in the energy. Bringing molecules together costs a gas's entropy here, so a barrier from the separate reactants probably grows too fast with temperature, by roughly 15 kJ/mol in 100 K, and these rates give no reliable activation energy."}, "known_errors": "These calculations missed their check against measurements, in every method. On 31 measured rates of molecules in water, ωB97M-V's barriers are 13 kJ/mol (17%) off on average, which is over a hundredfold in rate. It orders 49 of 53 clearly different pairs of molecules' rates rightly, but its differences are about as far off as the measured ones are large. Against 19 etch rates of Si, Ge and their compounds, each taken as one site's barrier, it's 27 kJ/mol (30%) off, and orders only 16 of 21 clear pairs rightly, so it doesn't predict selectivities. Its 22 activation energies are 30 kJ/mol (51%) too low on average. No molecule tested an oxidation, fluoride's attack on Si, or any bond of Si or Ge but Si–O, and nothing tested HfO₂, ZrO₂, a low-k film or any III–V compound but AlN. For Si–O bonds, ωB97M-V's barriers are 13 kJ/mol (19%) too high on average for four methylsiloxanes with H₃O⁺ and OH⁻, but 30 (30%) too low against six etch rates of silica. In our own tests, three new searches in place of the one, with an earlier and less thorough way of following them up, moved 102 barriers by 4 kJ/mol (6%) on average, 13 of them by over 10, and by at most 26. Converging and vibrating the structures again in a triple-zeta basis on every atom moved 21 smaller cases' barriers by 1.2 kJ/mol (1.4%) on average, and by at most 4. The forces leave out the grid's response. Adding it, on a finer grid, moved 34 structures' free energies by 0.3 kJ/mol on average (0.4% of a typical barrier), and by at most 3.", "separate_reactants": {"about": "The zero of every level is the cluster alone at 1 mol/L, and the etchant together with its waters at 1 mol/L, each in the continuum. The etchant's waters are arranged as in a further search, for forms with fewer hydrogen bonds, whose softer vibrations lower the free energy. ", "cluster": {"centre": "Si3", "centre's_charge": 1.95, "centre's_neighbours": [{"atoms": "Si3–O8", "group": "O(Si), which leaves", "length_ang": 1.622, "bond_order": 0.72, "charge": -1.02, "hydrogen_bonds_accepted": 0}, {"atoms": "Si3–O2", "group": "O(C)", "length_ang": 1.626, "bond_order": 0.74, "charge": -0.76, "hydrogen_bonds_accepted": 0, "angle_from_the_leaving_atom": 110}, {"atoms": "Si3–O4", "group": "O(Si)", "length_ang": 1.621, "bond_order": 0.73, "charge": -1.01, "hydrogen_bonds_accepted": 0, "angle_from_the_leaving_atom": 109}, {"atoms": "Si3–O6", "group": "O(Si)", "length_ang": 1.615, "bond_order": 0.74, "charge": -1.01, "hydrogen_bonds_accepted": 0, "angle_from_the_leaving_atom": 111}], "highest_filled_eV": -10.822, "lowest_empty_eV": 0.774}, "etchant_with_its_waters": {"molecules": "HF₂⁻ + 3 H₂O", "highest_filled_eV": -11.33, "imaginary_modes_counted_as_real_per_cm": ["52i"]}}, "mechanism": "associative: the centre takes a new group, and the bond breaks afterwards", "lowest_path_found": [{"point": "the reactants' complex", "molecules": "Si₄CH₁₂O₄ + HF₂⁻ + 3 H₂O", "free_energy_at_25_C_kJ_per_mol": {"ωB97M-V": 37.9, "PBE0-D3(BJ)": 35.5, "r²SCAN-D4": 30.5, "LC-ωPBE-D3(BJ)": 41.7, "ωB97M-V in C-PCM": 36.1}, "energy_without_thermal_terms_by_ωB97M-V_kJ_per_mol": -35.7, "centre": "Si3", "centre's_charge": 1.94, "centre's_neighbours": [{"atoms": "Si3–O8", "group": "O(Si), which leaves", "length_ang": 1.63, "bond_order": 0.71, "charge": -1.0, "hydrogen_bonds_accepted": 1}, {"atoms": "Si3–O2", "group": "O(C)", "length_ang": 1.631, "bond_order": 0.72, "charge": -0.74, "hydrogen_bonds_accepted": 1, "angle_from_the_leaving_atom": 110}, {"atoms": "Si3–O4", "group": "O(Si)", "length_ang": 1.608, "bond_order": 0.76, "charge": -1.0, "hydrogen_bonds_accepted": 0, "angle_from_the_leaving_atom": 110}, {"atoms": "Si3–O6", "group": "O(Si)", "length_ang": 1.618, "bond_order": 0.74, "charge": -1.01, "hydrogen_bonds_accepted": 0, "angle_from_the_leaving_atom": 107}], "imaginary_modes_counted_as_real_per_cm": ["19i"]}, {"point": "saddle 1", "what": "Between the two ends of its descents, Si3–F11 forms.", "unstable_mode_per_cm": "125i", "that_mode_mostly_changes": ["Si3–F11"], "free_energy_at_25_C_kJ_per_mol": {"ωB97M-V": 59.1, "PBE0-D3(BJ)": 69.9, "r²SCAN-D4": 57.7, "LC-ωPBE-D3(BJ)": 70.3, "ωB97M-V in C-PCM": 60.7}, "energy_without_thermal_terms_by_ωB97M-V_kJ_per_mol": -26.5, "centre": "Si3", "centre's_charge": 1.89, "centre's_neighbours": [{"atoms": "Si3–O8", "group": "O(Si), which leaves", "length_ang": 1.629, "bond_order": 0.73, "charge": -1.0, "hydrogen_bonds_accepted": 0}, {"atoms": "Si3–O2", "group": "O(C)", "length_ang": 1.65, "bond_order": 0.69, "charge": -0.73, "hydrogen_bonds_accepted": 1, "angle_from_the_leaving_atom": 115}, {"atoms": "Si3–O4", "group": "O(Si)", "length_ang": 1.634, "bond_order": 0.72, "charge": -1.0, "hydrogen_bonds_accepted": 0, "angle_from_the_leaving_atom": 119}, {"atoms": "Si3–O6", "group": "O(Si)", "length_ang": 1.681, "bond_order": 0.63, "charge": -1.0, "hydrogen_bonds_accepted": 1, "angle_from_the_leaving_atom": 99}, {"atoms": "Si3–F11", "group": "F", "length_ang": 2.226, "bond_order": 0.19, "charge": -0.6, "hydrogen_bonds_accepted": 1, "angle_from_the_leaving_atom": 80}]}, {"point": "intermediate 1", "what": "an adduct", "molecules": "Si₄CH₁₂O₄F⁻ + HF + 3 H₂O", "free_energy_at_25_C_kJ_per_mol": {"ωB97M-V": 34.1, "PBE0-D3(BJ)": 44.9, "r²SCAN-D4": 28.7, "LC-ωPBE-D3(BJ)": 44.3, "ωB97M-V in C-PCM": 37.5}, "energy_without_thermal_terms_by_ωB97M-V_kJ_per_mol": -52.1, "centre": "Si3", "centre's_charge": 1.88, "centre's_neighbours": [{"atoms": "Si3–O8", "group": "O(Si), which leaves", "length_ang": 1.673, "bond_order": 0.67, "charge": -1.0, "hydrogen_bonds_accepted": 1}, {"atoms": "Si3–O2", "group": "O(C)", "length_ang": 1.771, "bond_order": 0.51, "charge": -0.67, "hydrogen_bonds_accepted": 1, "angle_from_the_leaving_atom": 92}, {"atoms": "Si3–O4", "group": "O(Si)", "length_ang": 1.667, "bond_order": 0.68, "charge": -1.0, "hydrogen_bonds_accepted": 1, "angle_from_the_leaving_atom": 120}, {"atoms": "Si3–O6", "group": "O(Si)", "length_ang": 1.67, "bond_order": 0.67, "charge": -1.0, "hydrogen_bonds_accepted": 1, "angle_from_the_leaving_atom": 120}, {"atoms": "Si3–F10", "group": "F", "length_ang": 1.757, "bond_order": 0.46, "charge": -0.61, "hydrogen_bonds_accepted": 0, "angle_from_the_leaving_atom": 89}], "imaginary_modes_counted_as_real_per_cm": ["28i"]}, {"point": "saddle 2", "what": "Between the two ends of its descents, Si3–O8 breaks and H27 moves from F10 to O8.", "unstable_mode_per_cm": "127i", "that_mode_mostly_changes": ["Si3–O8"], "free_energy_at_25_C_kJ_per_mol": {"ωB97M-V": 65.6, "PBE0-D3(BJ)": 76.4, "r²SCAN-D4": 62.5, "LC-ωPBE-D3(BJ)": 77.6, "ωB97M-V in C-PCM": 67.6}, "energy_without_thermal_terms_by_ωB97M-V_kJ_per_mol": -23.1, "centre": "Si3", "centre's_charge": 1.95, "centre's_neighbours": [{"atoms": "Si3–O8", "group": "OH(Si), which leaves", "length_ang": 2.353, "bond_order": 0.17, "charge": -0.88, "hydrogen_bonds_accepted": 0}, {"atoms": "Si3–O2", "group": "O(C)", "length_ang": 1.632, "bond_order": 0.73, "charge": -0.74, "hydrogen_bonds_accepted": 1, "angle_from_the_leaving_atom": 81}, {"atoms": "Si3–O4", "group": "O(Si)", "length_ang": 1.623, "bond_order": 0.72, "charge": -1.0, "hydrogen_bonds_accepted": 0, "angle_from_the_leaving_atom": 79}, {"atoms": "Si3–O6", "group": "O(Si)", "length_ang": 1.629, "bond_order": 0.72, "charge": -1.0, "hydrogen_bonds_accepted": 1, "angle_from_the_leaving_atom": 81}, {"atoms": "Si3–F11", "group": "F", "length_ang": 1.643, "bond_order": 0.58, "charge": -0.6, "hydrogen_bonds_accepted": 0, "angle_from_the_leaving_atom": 179}], "other_changing_bonds": [{"atoms": "O8–H27", "length_ang": 1.03, "bond_order": 0.64}, {"atoms": "F10–H27", "length_ang": 1.442, "bond_order": 0.19}]}, {"point": "the products' complex", "molecules": "Si₃CH₉O₃F₂⁻ + SiH₄O + 3 H₂O", "free_energy_at_25_C_kJ_per_mol": {"ωB97M-V": 18.8, "PBE0-D3(BJ)": 31.0, "r²SCAN-D4": 15.1, "LC-ωPBE-D3(BJ)": 34.5, "ωB97M-V in C-PCM": 20.9}, "energy_without_thermal_terms_by_ωB97M-V_kJ_per_mol": -73.2, "centre": "Si3", "centre's_charge": 1.92, "centre's_neighbours": [{"atoms": "Si3–O8", "group": "OH(Si), which leaves", "length_ang": 3.68, "bond_order": 0, "charge": -0.9, "hydrogen_bonds_accepted": 1}, {"atoms": "Si3–O2", "group": "O(C)", "length_ang": 1.668, "bond_order": 0.68, "charge": -0.73, "hydrogen_bonds_accepted": 1}, {"atoms": "Si3–O4", "group": "O(Si)", "length_ang": 1.672, "bond_order": 0.67, "charge": -1.0, "hydrogen_bonds_accepted": 1}, {"atoms": "Si3–O6", "group": "O(Si)", "length_ang": 1.664, "bond_order": 0.68, "charge": -1.01, "hydrogen_bonds_accepted": 0}, {"atoms": "Si3–F10", "group": "F", "length_ang": 1.727, "bond_order": 0.48, "charge": -0.62, "hydrogen_bonds_accepted": 0}, {"atoms": "Si3–F11", "group": "F", "length_ang": 1.731, "bond_order": 0.46, "charge": -0.6, "hydrogen_bonds_accepted": 1}]}], "barrier": {"at_25_C_kJ_per_mol": {"ωB97M-V": 65.6, "PBE0-D3(BJ)": 76.4, "r²SCAN-D4": 62.5, "LC-ωPBE-D3(BJ)": 77.6, "ωB97M-V in C-PCM": 67.6}, "range_over_the_methods_kJ_per_mol": 15.1, "that_range_as_percent_of_ωB97M-V's_barrier": 23, "by_ωB97M-V_it_runs": "from the separate reactants to saddle 2", "its_parts_by_ωB97M-V_kJ_per_mol": {"energy_in_a_vacuum": -62.3, "the_continuum": 39.2, "zero_point_energy": 18.0, "thermal_enthalpy": -7.9, "minus_T_times_entropy": 78.6}, "the_same_rise_by_the_structures'_B3LYP-D4_kJ_per_mol": 79.2}, "rates": [{"celsius": 25, "barrier_by_ωB97M-V_kJ_per_mol": 65.6, "log10_of_the_rate_per_second_with_1_mol_per_L_of_etchant": {"ωB97M-V": 1.3, "PBE0-D3(BJ)": -0.6, "r²SCAN-D4": 1.8, "LC-ωPBE-D3(BJ)": -0.8, "ωB97M-V in C-PCM": 1.0}, "log10_of_the_dilute_rate_constant_from_the_separate_reactants_by_ωB97M-V_L_per_mol_s": 1.3}, {"celsius": 80, "barrier_by_ωB97M-V_kJ_per_mol": 78.8, "log10_of_the_rate_per_second_with_1_mol_per_L_of_etchant": {"ωB97M-V": 1.2, "PBE0-D3(BJ)": -0.4, "r²SCAN-D4": 1.7, "LC-ωPBE-D3(BJ)": -0.5, "ωB97M-V in C-PCM": 0.9}}], "net_reaction": {"about": "That bond's reaction with the neutral reagent, between separate molecules in the continuum with no explicit water, each at 1 mol/L but for water, which is pure. Against eight measured equilibria, ωB97M-V's net reactions are 28 kJ/mol (109%) too favourable for the four in which HF replaces a borate's OH, and 6 (47%) off on average for the rest. Against the NBS tables (Wagman et al., J. Phys. Chem. Ref. Data 11, Suppl. 2, 1982), ωB97M-V in SMD hydrates a lone HF 14 kJ/mol (43%) too weakly, and a water 4 kJ/mol (16%) too strongly, which by itself makes the side with HF too high.", "smiles": "CO[Si](O[SiH3])(O[SiH3])O[SiH3] + F >> CO[Si](F)(O[SiH3])O[SiH3] + O[SiH3]", "free_energy_at_25_C_kJ_per_mol": {"ωB97M-V": -27.8, "PBE0-D3(BJ)": -25.6, "r²SCAN-D4": -30.8, "LC-ωPBE-D3(BJ)": -23.4, "CCSD(T)": -27.2, "ωB97M-V in C-PCM": -25.3}, "energy_without_thermal_terms_by_ωB97M-V_kJ_per_mol": -19.4}, "starts_in_the_search": 9301, "series": ["Si(OSiH₃)₂R–OSiH₃, in which what changes is the group R on the centre", "Si(OSiH₃)₂(OCH₃)–OSiH₃ with each etchant"], "structures_ang": {"the separate cluster": ["C -2.039 -2.086 0.802", "O -0.681 -1.730 1.078", "Si 0.052 -0.384 0.533", "O -0.787 0.929 0.980", "Si -1.708 2.225 0.551", "O 1.518 -0.348 1.210", "Si 3.153 -0.297 0.998", "O 0.167 -0.427 -1.084", "Si 0.552 0.275 -2.524", "H -2.269 -3.006 1.355", "H -2.183 -2.268 -0.276", "H -2.727 -1.289 1.127", "H -3.085 2.027 1.058", "H -1.120 3.444 1.151", "H -1.728 2.349 -0.927", "H 3.459 -0.182 -0.449", "H 3.746 -1.539 1.543", "H 3.686 0.878 1.723", "H 1.116 1.626 -2.289", "H 1.551 -0.574 -3.213", "H -0.674 0.378 -3.347"], "the reactants' complex": ["C -2.470 0.417 -0.636", "O -1.323 0.202 0.197", "Si 0.134 0.908 -0.004", "O 1.138 0.175 1.015", "Si 1.837 0.127 2.512", "O 0.063 2.503 0.261", "Si -0.554 3.779 1.106", "O 0.641 0.689 -1.537", "Si 1.104 1.615 -2.840", "F 1.063 -3.057 1.931", "F 2.268 -3.052 -0.008", "O -1.469 -2.262 1.514", "O -1.713 -3.225 -1.135", "O 0.737 -2.194 -2.014", "H -2.787 1.471 -0.593", "H -2.244 0.145 -1.679", "H -3.281 -0.222 -0.263", "H 0.881 -0.418 3.501", "H 2.204 1.511 2.901", "H 3.052 -0.709 2.432", "H -1.775 4.267 0.426", "H 0.471 4.845 1.136", "H -0.884 3.349 2.486", "H 2.317 2.390 -2.492", "H 0.003 2.536 -3.206", "H 1.387 0.679 -3.947", "H 1.667 -3.052 0.971", "H -1.400 -1.353 1.155", "H -0.539 -2.531 1.698", "H -1.700 -2.960 -0.189", "H -0.872 -2.855 -1.487", "H 1.333 -2.495 -1.285", "H 0.711 -1.224 -1.927"], "saddle 1": ["C -0.691 -2.313 -0.546", "O -0.644 -0.892 -0.709", "Si 0.598 0.074 -0.213", "O 1.849 0.283 -1.245", "Si 2.157 1.079 -2.658", "O 1.357 -0.926 0.905", "Si 2.838 -1.650 0.944", "O 0.181 1.304 0.769", "Si -0.539 2.786 0.665", "F -1.947 0.783 -3.304", "F -0.375 1.425 -1.692", "O -3.180 -0.014 -0.128", "O -0.290 -1.308 3.116", "O -2.675 0.123 2.647", "H 0.201 -2.789 -0.981", "H -1.582 -2.677 -1.075", "H -0.764 -2.588 0.517", "H 1.300 0.607 -3.769", "H 2.063 2.548 -2.504", "H 3.565 0.740 -2.989", "H 2.876 -2.483 2.169", "H 3.924 -0.641 1.005", "H 3.042 -2.514 -0.244", "H 0.237 3.717 -0.185", "H -0.531 3.316 2.052", "H -1.945 2.713 0.212", "H -1.267 1.044 -2.593", "H -3.278 0.901 -0.433", "H -2.274 -0.275 -0.416", "H 0.159 -0.898 3.870", "H 0.325 -1.182 2.359", "H -1.834 -0.369 2.771", "H -2.857 0.076 1.682"], "intermediate 1": ["C -0.609 1.284 2.044", "O -0.545 1.020 0.644", "Si 0.299 -0.392 -0.009", "O -0.670 -1.427 0.869", "Si -0.648 -3.067 1.083", "O -0.161 0.099 -1.538", "Si 0.384 -0.344 -3.039", "O 1.758 0.117 0.631", "Si 3.229 -0.633 0.760", "F 1.118 -1.778 -0.714", "F -0.629 3.079 -0.528", "O -3.424 -0.517 0.725", "O 2.113 2.949 0.151", "O -2.876 0.904 -1.660", "H -0.947 0.389 2.585", "H -1.331 2.096 2.212", "H 0.376 1.589 2.433", "H 0.654 -3.523 1.623", "H -1.713 -3.365 2.070", "H -0.950 -3.786 -0.178", "H -0.056 -1.713 -3.396", "H 1.859 -0.248 -3.118", "H -0.220 0.617 -3.991", "H 4.078 0.275 1.569", "H 3.110 -1.934 1.458", "H 3.865 -0.826 -0.564", "H 2.010 2.003 0.378", "H -2.503 -0.783 0.908", "H -3.340 0.011 -0.098", "H 1.219 3.202 -0.145", "H -2.925 1.862 -1.515", "H -1.917 0.702 -1.610", "H -0.607 2.139 -0.040"], "saddle 2": ["C 2.522 0.492 1.138", "O 1.184 0.062 0.846", "Si 0.745 -0.827 -0.450", "O 0.044 -2.261 -0.156", "Si 0.296 -3.888 -0.272", "O 0.245 -0.037 -1.784", "Si -1.187 0.287 -2.561", "O -1.388 -0.155 0.283", "Si -2.425 -1.253 0.966", "F -1.563 2.187 1.049", "F 2.216 -1.320 -0.992", "O 0.535 3.465 0.221", "O -0.320 1.001 3.098", "O 1.807 2.449 -2.014", "H 3.163 -0.368 1.382", "H 2.467 1.162 2.006", "H 2.954 1.040 0.289", "H 0.489 -4.268 -1.692", "H 1.492 -4.273 0.514", "H -0.906 -4.556 0.273", "H -1.816 1.516 -2.034", "H -0.820 0.510 -3.980", "H -2.110 -0.864 -2.473", "H -2.886 -2.215 -0.059", "H -3.599 -0.506 1.489", "H -1.799 -1.989 2.089", "H -1.471 0.828 0.575", "H 0.265 4.387 0.096", "H -0.290 2.990 0.524", "H -0.853 1.555 2.482", "H 0.218 0.486 2.466", "H 1.452 1.548 -2.094", "H 1.339 2.814 -1.225"], "the products' complex": ["C 2.010 -0.451 -1.304", "O 1.039 -0.213 -0.289", "Si -0.481 -0.888 -0.162", "O -0.717 -2.164 0.892", "Si -0.823 -3.796 0.658", "O -1.754 -0.198 -0.982", "Si -2.441 -0.446 -2.457", "O -0.659 2.732 0.468", "Si -0.736 3.099 -1.148", "F -0.202 -1.989 -1.463", "F -0.782 0.197 1.152", "O 2.254 0.535 2.063", "O 0.771 -1.491 3.337", "O 1.356 3.192 2.319", "H 1.608 -0.217 -2.301", "H 2.354 -1.496 -1.294", "H 2.867 0.209 -1.105", "H 0.460 -4.366 0.181", "H -1.144 -4.386 1.980", "H -1.904 -4.134 -0.297", "H -2.956 -1.830 -2.593", "H -1.482 -0.169 -3.555", "H -3.578 0.498 -2.568", "H -0.359 4.528 -1.249", "H -2.107 2.911 -1.682", "H 0.206 2.275 -1.942", "H 1.819 0.299 1.209", "H 2.012 3.815 1.970", "H 1.979 1.467 2.219", "H -0.763 1.786 0.733", "H 0.658 3.143 1.625", "H 1.314 -0.746 2.993", "H 0.182 -1.707 2.590"]}, "run_times": ["search by a learned potential (OrbMol-v2) plus a model of solvation (33 atoms): 844 s on 32 vCPUs (Intel Xeon).", "convergence of saddles, with the descents to their ends, by B3LYP-D4 in C-PCM water, in PySCF, 2 runs (33 atoms): 1,146 to 1,192 s each on 16 vCPUs (AMD EPYC, Intel Xeon).", "relaxation of the lowest candidates by B3LYP-D4 in C-PCM water, in PySCF, 3 runs (33 atoms): 749 to 913 s each on 16 vCPUs (AMD EPYC, Intel Xeon).", "vibrations by B3LYP-D4 in C-PCM water, in PySCF, 5 runs (33 atoms): 937 to 1,379 s each on 32 vCPUs (AMD EPYC).", "search by a learned potential (OrbMol-v2) plus a model of solvation, 3 runs (12 to 21 atoms): 173 to 333 s each on 16 vCPUs (AMD EPYC, Intel Xeon).", "relaxation of the lowest candidates by B3LYP-D4 in C-PCM water, in PySCF, 2 runs (17 to 21 atoms): 207 to 227 s each on 8 vCPUs (AMD EPYC).", "vibrations by B3LYP-D4 in C-PCM water, in PySCF, 2 runs (17 to 21 atoms): 149 to 472 s each on 16 vCPUs (AMD EPYC).", "relaxation of the lowest candidates by B3LYP-D4 in C-PCM water, in PySCF, 3 runs (2 to 12 atoms): 12 to 105 s each on 4 vCPUs (AMD EPYC).", "vibrations by B3LYP-D4 in C-PCM water, in PySCF, 3 runs (2 to 12 atoms): 7 to 189 s each on 4 vCPUs (AMD EPYC).", "search by a learned potential (OrbMol-v2) plus a model of solvation, 2 runs (2 to 6 atoms): 11 to 18 s each on 4 vCPUs (AMD EPYC).", "def2-TZVPD single points in PySCF, in four functionals in SMD water, and in ωB97M-V also in C-PCM and a vacuum, 5 runs (33 atoms): 926 to 1,104 s each on 8 vCPUs (AMD EPYC, Intel Xeon).", "def2-TZVPD single points in PySCF, in four functionals in SMD water, and in ωB97M-V also in C-PCM and a vacuum, 5 runs (2 to 21 atoms): 11 to 458 s each on 4 vCPUs (AMD EPYC, Intel Xeon)."]}